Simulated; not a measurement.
{"material": "amorphous SiO₂/largely crystalline HfO₂ with an oxide layer of 50% Cs and 50% Te", "family": "dipole layers between amorphous silica and largely crystalline hafnia", "design": {"dopant": "Te", "codopant": "Cs", "share": 50}, "added_cations_1e14_per_cm2": {"Cs": 3.63, "Te": 3.63}, "method": "Learned potentials made this structure. NEP89 quenched the two films, and PET-MAD relaxed them, and then, with every mass set to 25 u, melted the middle of the stack at 5000 K, held it at 3200 K for 4.5 ps, cooled it to 1400 K in 9 ps and then to 100 K, and relaxed it. r²SCAN at 500 eV (PAW, Γ point, dipole correction) then relaxed it for up to 12 steps, towards 0.12 eV/Å. Atoms tagged 0 stayed where the potentials put them, and those tagged 2 moved as one body. The undoped stacks' and crystalline oxides' values were calculated beforehand in the DFT code, with the same PAW files. A threshold shift is the vacuum step of a blank, which is the same stack with a layer of HfO₂, less this stack's.", "check_against_measurements": "This method missed its check: for six elements, differences between mean shifts were 0.32 V off, where 0.25 was allowed and predicting no change gives 0.44. That supports a large change's direction, and not its size. The other quantities are unchecked. No measured shift was compared for Cs. No measured shift was compared for Te.", "limits": "There is no silicon channel, gate metal or fixed charge, and the layer was put at the interface by hand. The potentials have no explicit long-range electrostatics. PET-MAD's energies favour large dipoles more than r²SCAN's do, so it probably exaggerates differences between layers. The slab's free faces can set its gap. The melt's height is fixed by an assumed volume for each oxide, which the added thickness mostly repeats.", "note": "This is one small glass. Its step scatters from glass to glass by 0.6 to 1.2 V, depending on the layer, so only the mean of many is a prediction. A state's shares are as the DFT code divides it among the atoms, and another division would give other shares.", "zero_of_the_shifts": "The blank only adds HfO₂ to HfO₂, which should shift nothing, yet its vacuum step lies 0.26 ± 0.05 V from that of the stack with no layer, for an unknown cause. So the zero of these shifts is unsure by about that much, and those from the blank were mostly more negative than the measured ones.", "threshold_shift_of_all_cells_V": {"mean": -1.445, "standard_error": 0.093, "cells": 127, "mean_from_the_stack_with_no_layer": -1.183}, "r2SCAN": {"vacuum_step_hafnia_less_silica_eV": -0.832, "slab_gap_eV": 2.587, "highest_filled_state_shares": {"O": 0.92, "Si": 0.06, "Hf": 0.0, "Cs": 0.02, "Te": 0.0}, "lowest_empty_state_shares": {"O": 0.45, "Si": 0.0, "Hf": 0.05, "Cs": 0.01, "Te": 0.49}, "threshold_shift_V": -0.583, "largest_force_left_eV_per_angstrom": 1.67, "dopants": {"Cs": {"effective_coordination_number": 4.47, "oxygen_bond_angstrom": 2.988, "share_of_its_oxygens_on_Si": 0.4, "share_of_its_oxygens_on_Hf": 0.4}, "Te": {"effective_coordination_number": 3.04, "oxygen_bond_angstrom": 1.9, "share_of_its_oxygens_on_Si": 0.17, "share_of_its_oxygens_on_Hf": 0.58}}, "Si_O_Si_bridges": 46, "oxygens_on_one_Si": 4, "O_O_bonds": 0}, "structure_from_the_learned_potentials": {"cell_angstrom": [10.5, 10.5, 30.0], "elements": "O O O O O Si Si O Si Si Si O Si Si O O O Si O Si Si O O Si Si Si O O O O O Si O O O O O O O O Si O O O Si O O O O O O O O Si O O O Si Si O Si Si Si O Si O Si O O O O O Hf O O O Hf O Hf O O O O O O O Hf O O O Hf Hf O O O O Hf O O O O O O Hf Hf O Hf O Hf O O Hf O O Hf Hf O O Hf O Hf O Hf O Hf O Hf O O Hf O Hf O O Hf O O O O O O O Hf Hf O O Cs O Cs O Te O Te O O Te Te Cs O Cs O O", "tags": "101011000000111100101101001100010011001110100001010111001011010010110110211222221212112212212221212111111112222111222112211211122212121221211211111111111111111111", "positions_angstrom": [[9.804, 7.21, 10.14], [6.463, 9.793, 5.125], [8.598, 6.08, 12.065], [7.145, 3.904, 5.506], [6.423, 4.818, 12.368], [9.255, 0.767, 8.833], [5.062, 9.721, 5.963], [4.737, 3.018, 6.049], [2.286, 0.317, 6.043], [1.471, 7.931, 7.312], [6.609, 5.971, 8.398], [3.157, 4.156, 7.779], [3.155, 6.567, 10.97], [9.851, 5.8, 10.993], [1.27, 8.283, 8.895], [3.981, 5.426, 11.747], [5.326, 6.929, 8.024], [5.747, 4.28, 6.241], [2.258, 7.326, 12.047], [3.699, 2.698, 7.239], [0.091, 8.608, 9.957], [4.999, 3.087, 10.97], [3.79, 0.089, 5.407], [4.929, 4.213, 12.133], [8.681, 3.822, 6.074], [6.807, 9.943, 8.392], [9.65, 9.854, 9.494], [6.441, 7.506, 11.905], [4.597, 8.189, 5.853], [6.177, 4.528, 7.792], [0.676, 4.201, 8.418], [3.964, 2.264, 10.007], [8.748, 3.639, 7.694], [8.982, 10.395, 5.186], [0.612, 5.169, 11.627], [6.751, 5.894, 9.981], [1.889, 9.407, 6.754], [8.011, 6.479, 7.677], [9.75, 2.128, 9.599], [7.614, 0.786, 8.843], [2.169, 4.382, 9.047], [4.516, 2.015, 8.458], [0.751, 8.531, 13.977], [9.978, 0.842, 7.402], [9.97, 1.032, 5.786], [5.452, 10.163, 7.502], [8.366, 7.775, 5.363], [2.568, 3.116, 10.003], [2.732, 6.909, 7.059], [0.569, 9.164, 11.389], [0.962, 0.732, 5.178], [2.689, 9.811, 12.714], [3.668, 0.874, 10.776], [1.522, 8.663, 12.623], [9.45, 2.54, 5.427], [2.49, 1.681, 6.916], [5.238, 9.689, 11.94], [7.912, 9.303, 5.704], [5.552, 8.471, 10.925], [6.444, 9.046, 9.695], [9.066, 6.73, 6.418], [7.077, 6.054, 11.548], [4.341, 6.862, 6.714], [4.889, 5.607, 5.809], [3.942, 0.12, 12.185], [9.337, 5.275, 5.736], [9.737, 3.652, 8.949], [4.226, 7.7, 10.438], [0.046, 7.358, 6.748], [2.487, 5.831, 9.686], [9.121, 4.643, 10.041], [7.828, 9.237, 7.338], [9.616, 9.4, 23.335], [1.582, 5.776, 20.65], [10.283, 2.158, 17.309], [0.229, 0.65, 23.056], [6.948, 7.649, 24.426], [5.796, 2.4, 24.865], [4.357, 2.398, 23.346], [2.988, 9.391, 24.808], [9.353, 9.363, 21.179], [0.544, 5.9, 24.871], [1.627, 3.67, 18.773], [5.797, 5.903, 24.865], [4.175, 4.204, 19.324], [9.347, 2.404, 21.188], [6.948, 4.15, 24.431], [2.987, 5.894, 24.819], [4.088, 9.456, 21.09], [0.23, 4.148, 23.059], [9.614, 2.4, 23.338], [2.656, 7.65, 20.693], [2.951, 0.648, 22.86], [5.477, 4.148, 23.049], [2.988, 2.39, 24.824], [9.286, 7.66, 19.173], [9.615, 5.9, 23.334], [4.109, 2.318, 21.125], [0.545, 2.397, 24.875], [0.477, 5.692, 17.338], [6.829, 5.876, 21.102], [6.844, 9.305, 21.004], [1.977, 0.89, 15.998], [5.47, 2.523, 19.528], [0.031, 6.069, 19.336], [1.296, 7.766, 19.143], [0.072, 9.438, 19.469], [5.478, 7.646, 23.04], [4.359, 5.896, 23.345], [2.954, 7.636, 22.86], [8.235, 2.403, 24.803], [7.988, 7.622, 20.742], [3.848, 0.715, 18.974], [4.059, 5.892, 21.259], [1.696, 7.645, 24.445], [1.695, 4.145, 24.451], [8.204, 4.15, 22.846], [6.337, 0.626, 19.417], [5.38, 5.889, 19.718], [8.204, 0.654, 22.846], [6.945, 0.65, 24.429], [9.37, 5.947, 21.164], [2.629, 0.648, 20.731], [8.236, 9.4, 24.796], [2.732, 4.084, 20.71], [1.536, 2.44, 20.944], [7.879, 0.635, 20.773], [2.952, 4.137, 22.867], [0.546, 9.397, 24.872], [4.361, 9.396, 23.337], [9.519, 4.188, 19.275], [1.697, 0.646, 24.447], [4.548, 3.704, 13.629], [0.232, 7.65, 23.051], [8.066, 4.182, 20.719], [5.797, 9.4, 24.859], [8.236, 5.904, 24.798], [9.2, 0.639, 19.296], [8.206, 7.648, 22.843], [4.073, 7.553, 19.269], [6.877, 2.496, 20.973], [5.475, 0.65, 23.044], [0.017, 2.295, 19.455], [5.438, 9.236, 19.521], [1.241, 0.632, 19.234], [1.902, 2.511, 13.282], [2.438, 7.916, 16.278], [5.39, 2.18, 17.382], [8.494, 8.72, 13.827], [0.025, 9.656, 17.301], [0.117, 0.663, 16.196], [4.408, 1.075, 13.436], [4.319, 0.653, 17.098], [6.648, 4.252, 19.131], [1.559, 9.406, 21.001], [1.596, 4.22, 16.913], [3.316, 2.377, 14.375], [6.313, 4.649, 16.083], [5.3, 9.583, 17.404], [9.73, 2.788, 12.572], [3.223, 5.033, 16.635], [6.562, 7.536, 19.179]]}, "structure_after_r2SCAN": {"cell_angstrom": [10.5, 10.5, 30.0], "elements": "O O O O O Si Si O Si Si Si O Si Si O O O Si O Si Si O O Si Si Si O O O O O Si O O O O O O O O Si O O O Si O O O O O O O O Si O O O Si Si O Si Si Si O Si O Si O O O O O Hf O O O Hf O Hf O O O O O O O Hf O O O Hf Hf O O O O Hf O O O O O O Hf Hf O Hf O Hf O O Hf O O Hf Hf O O Hf O Hf O Hf O Hf O Hf O O Hf O Hf O O Hf O O O O O O O Hf Hf O O Cs O Cs O Te O Te O O Te Te Cs O Cs O O", "tags": "101011000000111100101101001100010011001110100001010111001011010010110110211222221212112212212221212111111112222111222112211211122212121221211211111111111111111111", "positions_angstrom": [[9.929, 7.22, 10.326], [6.463, 9.793, 5.125], [8.595, 6.037, 12.136], [7.145, 3.904, 5.506], [6.405, 4.809, 12.362], [9.268, 0.748, 8.844], [5.062, 9.721, 5.963], [4.737, 3.018, 6.049], [2.286, 0.317, 6.043], [1.471, 7.931, 7.312], [6.609, 5.971, 8.398], [3.157, 4.156, 7.779], [3.141, 6.54, 11.03], [9.886, 5.773, 11.126], [1.267, 8.277, 8.898], [3.925, 5.408, 11.859], [5.326, 6.929, 8.024], [5.747, 4.28, 6.241], [2.226, 7.322, 12.094], [3.699, 2.698, 7.239], [0.152, 8.626, 10.024], [4.999, 3.155, 10.912], [3.79, 0.089, 5.407], [4.912, 4.187, 12.161], [8.681, 3.822, 6.074], [6.807, 9.943, 8.392], [9.687, 9.854, 9.54], [6.424, 7.472, 11.897], [4.597, 8.189, 5.853], [6.177, 4.528, 7.792], [0.676, 4.201, 8.418], [3.974, 2.295, 9.994], [8.748, 3.639, 7.694], [8.982, 10.395, 5.186], [0.609, 5.125, 11.822], [6.788, 5.881, 9.98], [1.889, 9.407, 6.754], [8.011, 6.479, 7.677], [9.753, 2.13, 9.578], [7.621, 0.763, 8.877], [2.165, 4.381, 9.042], [4.516, 2.015, 8.458], [1.037, 8.799, 14.059], [9.978, 0.842, 7.402], [9.97, 1.032, 5.786], [5.452, 10.163, 7.502], [8.366, 7.775, 5.363], [2.547, 3.106, 9.996], [2.732, 6.909, 7.059], [0.728, 9.285, 11.392], [0.962, 0.732, 5.178], [2.964, 9.742, 12.642], [3.68, 0.928, 10.79], [1.674, 8.761, 12.612], [9.45, 2.54, 5.427], [2.49, 1.681, 6.916], [5.411, 9.73, 11.68], [7.912, 9.303, 5.704], [5.613, 8.391, 10.838], [6.496, 8.895, 9.578], [9.066, 6.73, 6.418], [7.098, 6.041, 11.565], [4.341, 6.862, 6.714], [4.889, 5.607, 5.809], [4.154, 0.11, 12.083], [9.337, 5.275, 5.736], [9.734, 3.665, 8.955], [4.221, 7.651, 10.47], [0.046, 7.358, 6.748], [2.467, 5.801, 9.746], [9.203, 4.663, 10.079], [7.828, 9.237, 7.338], [11.157, 9.112, 22.981], [3.114, 5.534, 20.428], [12.03, 1.803, 16.934], [1.77, 0.362, 22.701], [8.488, 7.361, 24.072], [7.337, 2.112, 24.511], [5.897, 2.11, 22.992], [4.529, 9.103, 24.454], [10.873, 9.09, 20.823], [2.085, 5.612, 24.517], [2.998, 3.684, 18.477], [7.337, 5.615, 24.511], [5.669, 3.906, 18.946], [10.878, 2.108, 20.824], [8.489, 3.862, 24.077], [4.528, 5.606, 24.465], [5.627, 9.179, 20.754], [1.77, 3.86, 22.704], [11.154, 2.112, 22.984], [4.188, 7.381, 20.353], [4.492, 0.36, 22.506], [7.017, 3.86, 22.695], [4.528, 2.102, 24.47], [10.805, 7.354, 18.85], [11.156, 5.612, 22.98], [5.646, 2.038, 20.764], [2.085, 2.109, 24.521], [1.732, 5.613, 17.0], [8.347, 5.598, 20.714], [8.362, 9.024, 20.641], [3.177, 0.017, 15.402], [7.002, 2.248, 19.171], [1.573, 5.755, 19.088], [2.818, 7.466, 18.819], [1.593, 9.144, 19.122], [7.018, 7.358, 22.686], [5.9, 5.608, 22.991], [4.495, 7.348, 22.505], [9.776, 2.116, 24.449], [9.496, 7.34, 20.394], [5.375, 0.35, 18.644], [5.615, 5.591, 20.893], [3.237, 7.357, 24.09], [3.235, 3.857, 24.097], [9.745, 3.862, 22.492], [7.871, 0.349, 19.04], [6.894, 5.606, 19.326], [9.745, 0.366, 22.492], [8.486, 0.362, 24.074], [10.886, 5.657, 20.83], [4.148, 0.359, 20.39], [9.776, 9.112, 24.442], [4.261, 3.836, 20.369], [3.08, 2.175, 20.528], [9.417, 0.359, 20.414], [4.492, 3.85, 22.513], [2.086, 9.11, 24.518], [5.902, 9.108, 22.983], [10.985, 3.899, 18.922], [3.237, 0.358, 24.092], [4.595, 3.578, 13.611], [1.773, 7.362, 22.696], [9.568, 3.886, 20.363], [7.337, 9.112, 24.504], [9.777, 5.616, 24.444], [10.725, 0.371, 18.927], [9.747, 7.36, 22.489], [5.611, 7.29, 18.933], [8.393, 2.206, 20.614], [7.015, 0.362, 22.69], [1.548, 2.014, 19.053], [6.958, 8.966, 19.171], [2.776, 0.326, 18.879], [2.144, 2.141, 13.848], [3.702, 7.762, 15.561], [6.835, 1.87, 16.996], [9.916, 7.399, 15.782], [1.324, 9.292, 17.002], [1.286, 0.231, 15.816], [4.806, 0.964, 13.312], [5.786, 0.34, 16.769], [8.144, 3.959, 18.765], [3.088, 9.123, 20.67], [2.982, 4.236, 16.618], [3.801, 1.983, 14.576], [7.034, 4.333, 15.32], [6.81, 9.302, 17.001], [10.348, 2.425, 12.42], [4.575, 5.132, 16.53], [8.095, 7.265, 18.786]]}, "run_times": ["melt and quench of 2 cells with the learned potential PET-MAD, 64 runs (162 atoms): 2,031 to 5,428 s each on 4 vCPUs (AMD EPYC, Intel Xeon).", "r²SCAN relaxation, 127 runs (162 atoms): 138 to 1,164 s each on 16 vCPUs (AMD EPYC, Intel Xeon).", "HSE06 single point, 4 runs (162 atoms): 661 to 1,314 s each on 16 vCPUs (AMD EPYC, Intel Xeon)."]}